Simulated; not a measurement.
{"formula": "Sr3ZnIn", "space_group": "Cmcm", "property": "orbital make-up of the electronic states", "method": {"name": "r²SCAN, with Löwdin's projections of the states", "program": "our DFT code", "known_error": "In our tests on 61 crystals, our DFT code and VASP agreed within 0.05 eV on a centre and 1 point on a share nine times in ten, but another choice of orbitals often changes a share by 10 to 60% of itself, and typically moves a centre by 0.1 eV, or by 0.3 for an early metal's d and 0.7 for a metal's p."}, "notes": ["Our DFT code projects the states on free atoms' orbitals, made orthogonal by Löwdin's method, and our own script averages over energy, so counts and shares are approximate.", "A shell's centre is the mean energy of the middle 80% of its filled states, over all its element's atoms, and its marks are the means around their 10% and 90% points. Its count includes its share of the bonds, so a formally empty shell has one too.", "In our tests against measurement (in arXiv:1505.05245 and arXiv:2007.11150), r²SCAN put the d states of Zn and Cd 1.6 to 3.2 eV too high.", "Energies are from the Fermi level, and states are counted down to −17 eV. A shell may have gaps between its marks, so its centre is a mean and needn't be a level. Weight in a distant band can pull a mark far out, and the centre too.", "Densities of states are of both spins, and are converged to about 5%, except beside narrow peaks and in dips. Those at the Fermi level are averaged over about 0.1 eV, so beside a steep edge they take in its tail.", "The rest of the states lies in shells that aren't named, such as most elements' outer s, or in no orbital, as between the atoms. Most metals' empty p shells aren't projected on, so their neighbours' counts and shares take in part of that weight.", "The empty d shell of Sr is projected on for the shares, and not for the counts.", "The d shell of Sr is wide enough to take in part of the neighbours' states, so its weight at the Fermi level can be too high.", "These states are calculated without spin–orbit coupling, which would split In 5p."], "values": {"filled_shells": {"Zn 3d": {"electrons_per_atom": 10.0, "centre_eV": -7.19, "lower_mark_eV": -7.2, "upper_mark_eV": -7.1}, "In 5s": {"electrons_per_atom": 1.7, "centre_eV": -5.09, "lower_mark_eV": -5.8, "upper_mark_eV": -3.1}, "In 5p": {"electrons_per_atom": 3.5, "centre_eV": -0.94, "lower_mark_eV": -2.6, "upper_mark_eV": -0.2}}, "states_at_the_fermi_level_per_eV_per_atom": 0.69, "mean_states_per_eV_per_atom_in_ranges_from_the_fermi_level": {"−1.5 to 0 eV": 0.74, "−0.3 to 0 eV": 0.67, "0 to 0.3 eV": 0.51, "0 to 1.5 eV": 0.69}, "shares_at_the_fermi_level_percent": {"Sr 4d": 51, "In 5p": 29, "In 5s": 1, "the rest": 19}, "states_at_the_fermi_level_per_eV_per_atom_of_its_element": {"Sr 4d": 0.58, "Zn 3d": 0.007, "In 5s": 0.02, "In 5p": 1.0}}, "structure": {"cell": {"a": 5.713, "b": 22.281, "c": 5.712}, "sites": [["Sr", "4c", 0, 0.0764, 0.25], ["Sr", "4c", 0, 0.2494, 0.25], ["Sr", "4c", 0, 0.4222, 0.25], ["Zn", "4c", 0, 0.6605, 0.25], ["In", "4c", 0, 0.8397, 0.25]], "relaxed_in": "r²SCAN", "starting_structure": "a calculated one from the Alexandria database"}, "ground_state": {"method": "r²SCAN", "program": "our DFT code", "energy_above_hull_meV_per_atom": 40, "magnetic_order": "none"}, "notes_on_the_results": {"notes": ["Within 1.5 eV of the Fermi level the density of states, per eV and atom and averaged over about 0.1 eV, is highest (1.05) at −0.70 eV. It stays above half of that from −1.33 to +0.18 eV. Within 1.5 eV of the Fermi level it is lowest (0.33) at +0.30 eV."]}, "run_times": {"this_property": ["Our DFT code, r²SCAN single point with density of states, 2 runs (10 atoms, 294 k-points, 12×12×12 k-mesh for the density of states): 55 to 73 s each on 16 vCPUs (AMD EPYC).", "Of these, the runs added for the analysis of the shells (methods run: r²SCAN) used 19 vCPU-minutes.", "Of these, the runs added for the analysis of the Fermi level (methods run: r²SCAN) used 15 vCPU-minutes.", "A calculation may also rest on runs that weren't added for it."]}}